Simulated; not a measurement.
{"formula": "La2ZnPtO6", "space_group": "R-3", "property": "relaxed structure and formation energy", "method": {"name": "r²SCAN", "program": "dft", "known_error": "On oxides and halides in our tests, it missed measured formation enthalpies by 0.07 eV per atom and volumes by 1% on average. Its competing phases and elements may have used any of our builds. Put on one zero, their energies agreed within 0.13 meV per atom in nine of ten, but about one magnetic run in fifty ended in another state."}, "notes": ["A learned potential took the relaxation's first steps, and DFT finished it. No distortion of lower symmetry was looked for, except any that an order of spins or orbitals brings, so the crystal may be unstable against one.", "The values with spin–orbit coupling rest on a further run, with no atom moved. All the others leave it out.", "The hull is built from a list of measured and predicted phases of these elements, in the same method. Most of those were relaxed by a learned potential and then loosely by DFT, which in a few left the potential's cell as it was.", "In our tests the cohesive energies of 22 transition metals missed by 0.4 eV per atom on average, and a compound carries its elements' errors in proportion.", "Through its 9 O, La shares faces with 1 Zn and 1 Pt, edges with 6 La, 3 Zn and 3 Pt, and corners with 6 La. Through its 6 O, Zn shares faces with 2 La, edges with 6 La, and corners with 6 Pt. Through its 6 O, Pt shares faces with 2 La, edges with 6 La, and corners with 6 Zn.", "The formation energy is relative to double hcp La, hcp Zn, fcc Pt and O₂ molecules.", "The gap of an oxide of Zn, Cd, In or tetravalent Sn in r²SCAN is often half the real one."], "caution": "Some of these results are doubtful; see the notes after them.", "values": {"formation_energy_eV_per_atom": -2.447, "energy_above_hull_meV_per_atom": 12, "cohesive_energy_eV_per_atom": 5.65, "band_gap_eV": 2.2, "gap_is_direct": true, "least_direct_gap_eV": 2.2, "density_g_per_cm3": 8.41, "volume_Å3_per_atom": 12.52, "magnetic_order": "none", "formation_energy_with_spin_orbit_eV_per_atom": -2.457, "band_gap_with_spin_orbit_eV": 2.19, "least_direct_gap_with_spin_orbit_eV": 2.19, "dimensions_of_bonding": 3, "is_polar": false, "nearest_neighbours_Å": {"Pt–O": 2.02, "Zn–O": 2.06, "La–O": 2.39}, "neighbours": {"La": "9 O (3 at 2.39, 3 at 2.78 and 3 at 2.82 Å) [3 more O at 3.32 Å]", "Zn": "6 O at 2.06 Å [ZnO₆ octahedron, angles 86 to 94°]", "Pt": "6 O at 2.02 Å [PtO₆ octahedron]", "O": "1 Pt at 2.02 Å, 1 Zn at 2.06 Å (Pt–O–Zn 153°) and 3 La (1 at 2.39, 1 at 2.78 and 1 at 2.82 Å)"}, "shortest_distances_of_other_pairs_Å": {"La–Pt": 3.32, "La–Zn": 3.34, "La–La": 3.96, "Zn–Pt": 3.97}, "lowest_mixture_of_other_formulas": [{"formula": "La5Pt2O12", "space_group": "C2/m", "share_of_atoms": 0.633, "formation_energy_eV_per_atom": -2.721, "structure_is_from": "Alexandria"}, {"formula": "ZnO", "space_group": "P6_3mc", "share_of_atoms": 0.2, "formation_energy_eV_per_atom": -1.636, "structure_is_from": "the Materials Project"}, {"formula": "La2Pt2O5", "space_group": "P4_2/m", "share_of_atoms": 0.086, "formation_energy_eV_per_atom": -2.38, "structure_is_by_analogy": true}, {"formula": "La3Pt3O11", "space_group": "Pn-3", "share_of_atoms": 0.081, "formation_energy_eV_per_atom": -2.091, "structure_is_from": "the Materials Project"}], "energy_above_that_mixture_meV_per_atom": -23}, "structure": {"cell": {"a": 5.708, "c": 13.307}, "sites": [["La", "6c", 0, 0, 0.2507], ["Zn", "3a", 0, 0, 0], ["Pt", "3b", 0, 0, 0.5], ["O", "18f", 0.0047, 0.4204, 0.2497]], "relaxed_in": "r²SCAN", "before_relaxation": {"source": "a calculated one, made by putting other elements into a structure from the Materials Project or the Crystallography Open Database and relaxing it with the learned potential PET-OMat", "space_group": "R-3", "cell": {"a": 5.778, "c": 13.334}, "sites": [["La", "6c", 0, 0, 0.2518], ["Zn", "3a", 0, 0, 0], ["Pt", "3b", 0, 0, 0.5], ["O", "18f", 0.0071, 0.4155, 0.2502]]}}, "notes_on_the_results": {"notes": ["The crystal lies 12 meV per atom above another structure of this formula, one built by analogy with a form of Pr₂ZnPtO₆, in space group P2_1/c. That structure has a formation energy of −2.459 eV per atom and 12.6 Å³ per atom, and is listed with 20 atoms in its primitive cell. On its own mesh of k-points, that structure's gap is 2.1 eV in r²SCAN.", "No moments survive from a start with parallel spins.", "The band gap is direct, at the zone-boundary point k = (0, 0.5, 1). Here k is in the reciprocal axes of the conventional cell."]}, "run_times": {"relaxation_and_ground_state": ["The learned potential PET-MAD, first guess at the structure, which DFT may not use (10 atoms): 10 s on 4 vCPUs (AMD EPYC).", "r²SCAN single point, 3 runs (10 atoms): from 7 s (4×4×4 k-mesh) to 13 s (7×7×7 k-mesh) on 4 vCPUs (AMD EPYC), summing to 30 s.", "r²SCAN relaxation (10 atoms, 4×4×4 k-mesh, 5 steps): 10 s on 4 vCPUs (AMD EPYC).", "r²SCAN single point with band energies, 2 runs (10 atoms, 4×4×4 k-mesh): 6 s (bands at 7 k-points) and 11 s (bands at 91 k-points) on 4 vCPUs (AMD EPYC).", "r²SCAN+SOC single point with band energies (10 atoms, 4×4×4 k-mesh, bands at 7 k-points): 12 s on 4 vCPUs (AMD EPYC).", "Together these used 5.3 vCPU-minutes."]}}